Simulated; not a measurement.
{"formula": "Sr2GaNbO6", "space_group": "C2/m", "property": "elastic stiffness", "method": {"name": "r²SCAN, from the stresses under small strains with the atoms relaxed, at 0 K", "program": "dft", "known_error": "In our tests of r²SCAN on semiconductors and insulators without moments, the bulk modulus was typically 6% from the measured one (167 crystals), and the shear modulus 4%, mostly too high (57)."}, "notes": ["The remaining notes are on the crystal's structure and ground state.", "In a wide-gap oxide of Ti, V, Nb, Ta, Mo or W, the gap in r²SCAN is typically 0 to 15% below the measured edge of absorption, by our tests."], "caution": "Some of these results are doubtful; see the notes after them.", "values": {"bulk_modulus_GPa": null, "shear_modulus_GPa": null, "young_modulus_GPa": null, "poisson_ratio": null, "elastically_stable": null, "elastic_constants_GPa": null, "density_g_per_cm3": 5.87}, "structure": {"cell": {"a": 9.652, "b": 5.574, "c": 5.593, "beta": 125.4}, "sites": [["Sr", "4i", 0.2503, 0, 0.7516], ["Ga", "2a", 0, 0, 0], ["Nb", "2d", 0, 0.5, 0.5], ["O", "4i", 0.2499, 0, 0.2887], ["O", "8j", 0.0199, 0.2498, 0.7699]], "relaxed_in": "r²SCAN", "starting_structure": "a calculated one from the Alexandria database"}, "ground_state": {"method": "r²SCAN", "program": "dft", "energy_above_hull_meV_per_atom": 0, "magnetic_order": "none"}, "notes_on_the_results": {"notes": ["A strain of about 1% moves atoms by up to 0.19 Å, too far for the stresses to be taken as linear in it, so there are no reliable elastic constants. The crystal is very soft along that motion, or unstable. Atoms of the site O2, counting that element's sites in the structure's order, move furthest, one of them roughly along [1−10], under the strain ε₁ = +0.7%, ε₃ = −0.7%, ε₄ = −1.2%, ε₅ = −0.5%, ε₆ = +0.9% (x along a and y in the plane of a and b).", "A linear fit to the stresses all the same gives, in GPa, C₁₁ = 307, C₁₂ = 115, C₁₃ = 120, C₂₂ = 292, C₂₃ = 107, C₃₃ = 317, C₄₄ = 51.0, C₅₅ = 89.7, C₆₆ = 76.9, C₁₅ = −9.7, C₂₅ = 7.8, C₃₅ = −8.7, C₄₆ = 17.3 (atoms relaxed under strains of about 1%, x along a and y in the plane of a and b). Hill's mean of those gives a bulk modulus of 177 GPa and a shear modulus of 77.9 GPa. These numbers may be far off, and don't count as results.", "The remaining notes are on the crystal's structure and ground state.", "The crystal's relaxation began in space group P2_1/c with 20 atoms in the primitive cell, and ended within 0.03 Å of the higher symmetry of space group C2/m."]}, "run_times": {"this_property": ["r²SCAN relaxation in a fixed cell for the elastic constants, 8 runs (10 atoms, 144 k-points): from 7 s (3 steps) to 28 s (11 steps) on 16 vCPUs (AMD EPYC), summing to 1.9 min."]}}